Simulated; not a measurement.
{"formula": "Cs2UO4", "space_group": "I4/mmm", "property": "barrier to an ion's migration", "of": {"ion": "Cs", "charge": 1, "mechanism": "interstitial", "path": "the easiest"}, "method": {"name": "HSE06 in a supercell, on paths from nudged elastic bands in the learned potential PET-OMat", "program": "The DFT code, with UPET 0.3.1 and ASE 3.30 for the paths", "known_error": "In our tests on 21 barriers of charged defects in insulators, nearly all of them vacancies, HSE06 missed the measured one by 0.16 eV on average and was too low in 17, where r²SCAN missed by 0.13 eV."}, "notes": ["The barrier is the least energy, above the lowest form of one isolated interstitial, at which the hops that were found join into an endless path. The energy to make the interstitial, its binding to other defects, and zero-point motion are left out.", "The supercell has 63 atoms and repeats every 12.0 Å, with the crystal's lattice held. The interstitial is made by adding Cs⁺, against a uniform background charge, so no polaron goes with it. The lattice is r²SCAN's, and HSE06's own could give another barrier. The potential has no notion of charge, so its own energies may be those of another charge.", "The potential's own figures, the hops' lengths and the size corrections come from structures that the learned potential PET-OMat relaxed and DFT didn't. The potential was trained on PBE, and has no notion of charge.", "Each energy has its own size correction, for the strain between the defect and its periodic copies, which the potential finds in a cell of 252 atoms.", "HSE06 samples the supercell's whole zone with one special k-point.", "The search follows a limited number of forms and hops, and can miss a lower path.", "Fixed settings of the search for hops, unless a run says otherwise: BFGS relaxes the defect's forms to 0.015 eV/Å or for 150 steps, whichever comes first. Each hop is first relaxed halfway along, in up to 5 of the roomiest ways past the atoms in between. Only hops that may bear on a barrier, and a few more, get a band, by one of those ways. Another way gets one only if its middle lies below that band's top, so a lower way can be missed. A band starts with 5 to 9 images between its ends, and has springs of 1 eV/Å² and the improved tangent. FIRE moves it to 0.3 eV/Å or for 25 steps, and then, with its top image climbing and looser limits for the others, to 0.04 eV/Å or for 80 steps. A band that passes a resting place is split there. A top image that hasn't settled is then moved on its own, by BFGS. A hop is given up if its ends relax to other places, if over 0.12 eV/Å is left on its top image, or if an atom jumps over 2.2 Å between images. In a larger cell BFGS relaxes each form and saddle to 0.01 eV/Å or for 110 steps, with a saddle kept from moving along its unstable mode, or along its band if none is found. It counts as lost there if its fastest atom's distance to one of its 4 nearest neighbours changes by over 0.3 Å. Any band still running 120 minutes into the search is stopped, and so is any relaxation at 180 minutes.", "Fixed settings of the denser bands in PET-OMat: up to 12 hops that still have no saddle, and may decide the easiest path or the barrier that was asked for, get such bands from two starts, and keep the lower. Those have 7 to 35 images between their ends, whatever number the run has set, and springs of 5 eV/Å². FIRE moves them whole for up to 250 steps, and only then do their top images climb, by BFGS. They are given up 220 minutes into the search, and in this potential the search's other two limits on time are 180 minutes longer than usual.", "Fixed settings of DFT's correction of a hop: it takes up to 10 quasi-Newton steps, which start from the potential's force constants and move no atom over 0.2 Å. They end once the next is predicted to change the energy by under 0.02 eV, or 0.06 after the last that is allowed, and that change is added. A saddle whose first forces reach 0.15 eV/Å (rms) is also tested by a step off it, if any step is left. HSE06 takes its own such steps after the semilocal functional's, from that one's geometry and force constants wherever it has settled the cell.", "The values leave out spin–orbit coupling.", "The remaining notes are on the crystal's structure and ground state.", "Where empty 5f levels set the gap, that in r²SCAN can be far narrower than a hybrid functional's, and we haven't tested it against measurement.", "With spin–orbit coupling a gap in r²SCAN is usually too narrow, so it needn't be nearer the real one than the gap without."], "caution": "Some of these results are doubtful; see the notes after them.", "structure": {"cell": {"a": 4.404, "c": 14.974}, "sites": [["Cs", "4e", 0, 0, 0.3445], ["U", "2a", 0, 0, 0], ["O", "4c", 0, 0.5, 0], ["O", "4e", 0, 0, 0.1284]], "relaxed_in": "r²SCAN", "starting_structure": "a calculated one from the Materials Project"}, "values": {"barrier_eV": 0.09, "path_crosses_the_crystal": "in the ab plane", "hops_calculated_in_DFT": [{"between": "two like interstitial sites", "atoms_move_by_Å": [2.73, 2.73], "saddle_above_the_lowest_form_eV": 0.09}], "neighbours_of_the_ion_that_moves_farthest": {"at_the_limiting_saddle": "4 O at 2.71 to 2.94 Å and 2 U at 3.75 Å", "nearest_other_atom_there": "Cs at 3.16 Å", "nearest_O_there_had_they_not_moved": "2.54 to 3.09 Å"}, "size_correction_in_the_barrier_eV": 0.06, "by_the_learned_potential_alone": {"barrier_eV": 0.14, "energies_along_the_limiting_hop_without_size_correction_eV": [0.0, 0.06, 0.07, 0.08, 0.06, 0.05, 0.0], "limiting_hop_bows_by_Å": 0.2}}, "ground_state": {"method": "r²SCAN", "program": "dft", "energy_above_hull_meV_per_atom": 0, "magnetic_order": "none"}, "notes_on_the_results": {"notes": ["As the potential relaxes it, without DFT, the interstitial is at (0.00, 0.50, 0.26), with 5 O at 2.80 to 3.15 Å, 1 more O at 3.70 Å, 4 U at 4.05 to 4.39 Å and 4 Cs at 3.14 to 3.19 Å.", "For comparison, r²SCAN by the DFT code puts the limiting saddle 0.12 eV above the same form of the interstitial, with the same correction for the cell's size, where HSE06 has 0.09. r²SCAN's forces were already small for the interstitial and the saddle, which it left as the potential had relaxed them.", "On the interstitial as the potential had relaxed it, HSE06 found forces of 0.54 eV/Å (rms), and took 1 step, which moved atoms by up to 0.06 Å. On the saddle as the potential had relaxed it, HSE06 found forces of 0.53 eV/Å (rms), and took 1 step, which moved atoms by up to 0.06 Å.", "Of 6 candidate hops, the potential has a finished band for 5. The search dropped 1 of the 6 beforehand, for lying over about 5 eV halfway or for sliding to another resting place. With no correction for the cell's size, it has the limiting hop's top at 0.08 eV. The lowest hops that this calculation left to the potential are one in which 2 atoms move together, by 2.73 and 2.52 Å, with its top at 1.28 eV; one of 3.14 Å, at 1.29 eV; one in which 2 atoms move together, by 5.18 and 2.52 Å, at 1.36 eV by a path that bows 3.0 Å.", "HSE06's barrier was sought only for the easiest path. In the semilocal functional, the easiest path takes 0.12 eV, and joining hops into one network in all three directions takes 2.67 eV, by a calculation that rests partly on structures which only the potential relaxed. The search tries no hop longer than 6.3 Å, and the 2.67 eV hop is nearly that long, so it may have missed a lower path.", "To the potential this lattice is squeezed, with a mean pressure of 1.1 GPa, which can shift its own values.", "In the supercell the potential has 0.08 eV for the saddle that limits its own easiest path, and on the same structures, with no atom moved, a second potential, MACE-MPA-0, has 0.11 eV."]}, "run_times": {"this_property": ["HSE06 single point, 6 runs: from 22 s (7 atoms, 75 k-points) to 3.6 min (64 atoms, 1 k-point, charged cell) on 16 vCPUs (AMD EPYC), summing to 18 min.", "The learned potential PET-OMat, relaxations and nudged elastic bands for an interstitial's hops, then single points of the smaller cell in MACE-MPA-0 (64 atoms, at least 5 paths, minima and saddles relaxed again with 253 atoms): 32 min on 16 vCPUs (AMD EPYC).", "The learned potential PET-OMat, finite-difference Hessian to precondition DFT's steps, 2 runs (64 atoms): 42 to 52 s each on 4 vCPUs (AMD EPYC).", "r²SCAN single point, 2 runs (64 atoms, 1 k-point, charged cell): 38 to 39 s each on 4 vCPUs (AMD EPYC).", "Together these used 13 vCPU-hours."]}}